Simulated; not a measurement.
{"reaction": "Ir(MeCp)(CO)2 → Ir(MeCp)(CO) + CO", "what": "Loss of CO from dicarbonyl(methylcyclopentadienyl)iridium as a neutral molecule, in the gas", "ligands": {"MeCp": "methylcyclopentadienyl", "CO": "carbonyl"}, "about": "Each species is calculated as one uncharged molecule in vacuum, in its lowest form found, whatever its form in a real solid, liquid or vapour. Molecules are chosen to fill series, and some have never been made.", "series": ["Loss of CO from M(MeCp)(CO)2 as a neutral molecule, in the gas", "Loss of CO from Ir(CO)2Z as a neutral molecule, in the gas"], "method": {"program": "The DFT code, in Gaussian basis sets, with all electrons and scalar relativity (X2C).", "structures": "Shapes, conformers and spins were searched with the learned potential OrbMol-v2. The lowest few of each spin were then relaxed in PBE0-D3(BJ), which also gave the harmonic vibrations. That used x2c-TZVPPall on C and H, and the energies' basis on other atoms.", "energies": "Single points on those structures, each with a search for lower electronic states, in x2c-TZVPPall (quadruple zeta from K on) with added diffuse functions, and with no counterpoise correction. Open shells are unrestricted, and so is a singlet where that lowers it. Each species has the spin that is lowest in ωB97M-V, which is the main method. ωB97M(2) is a double hybrid. Its second-order term can fail badly for a partly filled d shell, above all in the first row.", "CCSD(T)": "On restricted Hartree–Fock orbitals, in x2c-TZVPPall, plus MP2's change on going to x2c-QZVPPall with added diffuse functions. Hf to Hg instead have cc-pwCVTZ-PP and cc-pwCVQZ-PP, with core potentials. The valence is correlated, with any shells just under it, and the rest is frozen. It isn't extrapolated to a complete basis.", "thermal_terms": "An ideal gas at 1 bar, of rigid rotors with PBE0-D3(BJ)'s unscaled harmonic vibrations. The entropy of modes under about 100 cm⁻¹ is damped by Grimme's formula. Only one conformer counts, so entropies and free energies of floppy molecules are rough. All the methods share these terms, and the spin–orbit shift.", "charges_and_bond_orders": "Intrinsic charges and spin populations come from the DFT code's own form of intrinsic atomic orbitals, and bond orders are Wiberg–Mayer indices in similar orbitals.", "spin_orbit_coupling": "Its shift is that of self-consistent two-component PBE0, in a triple-zeta basis with spin–orbit core potentials on heavy atoms. A light degenerate radical has its first-order lowering instead, and a free F, Cl or Br atom has its hydride's shift plus that lowering (an atom's from the DFT code's built-in PBE atom)."}, "check_against_measurements": "This reaction counts as unchecked, as the check had too few cases like it. On 25 measured binding enthalpies of neutral ligands (mostly CO on transition metals, and amines and ethers on group 13), ωB97M-V is off by a mean of 13 kJ/mol (12%), and misses the marks that were set beforehand.", "check_of_the_search": "Of 139 random reactions that were searched again, with 2.5 times the effort and other random starts, 0 of 263 species and 2 of 32 saddles came out over 4 kJ/mol lower. The largest fall in a barrier was 41 kJ/mol (13%). The reaction enthalpies moved by a mean of 0.1 kJ/mol (0.04%). That leaves out 1 whose repeat hadn't ended.", "doubts": ["Some of these results are doubtful; see the notes after them."], "products_less_reactants": {"enthalpy_at_298_K_kJ_per_mol": {"ωB97M-V": 270.8, "PBE0-D3(BJ)": 297.0, "r²SCAN-D4": 297.2, "ωB97M(2)": 295.0, "CCSD(T)": 282.8}, "agreement": "The 5 values agree on its sign. They span 26 kJ/mol, or 10% of ωB97M-V's.", "its_parts_kJ_per_mol": {"ωB97M-V electronic energy": 288.1, "spin–orbit shift": -8.5, "PBE0-D3(BJ) zero-point energy": -12.5, "heating to 298 K": 3.7}, "PBE0-D3(BJ)_entropy_at_298_K_J_per_mol_K": 167, "ωB97M-V_Gibbs_energy_at_1_bar_kJ_per_mol": {"298 K": 221, "500 K": 186, "700 K": 152}, "D3(BJ)_dispersion's_part_of_PBE0's_value_kJ_per_mol": 9.7}, "the_broken_bond_in_PBE0-D3(BJ)": {"ligand": "CO", "distances_Å": {"Ir–C": 1.843}, "bond_order": 1.13, "relaxed_force_constant_N_per_m": 439, "ligand's_intrinsic_charge_e": -0.13, "ligand's_Bader_charge_e": -0.19, "electronic_energy_to_part_the_unrelaxed_fragments_kJ_per_mol": 324, "their_relaxation_afterwards_kJ_per_mol": {"the rest": -7, "the ligand": -3}}, "ceilings_on_the_rate": {"method": "A rough ceiling, as no path was searched: the equilibrium constant, times the rate at which the two products would rejoin if every collision of hard spheres 5 Å across did so, and at most kT/h. A barrier to rejoining, a change of spin or the need to line up makes the real rate lower, perhaps by powers of ten. It's the forward rate alone, in the high-pressure limit, so a small molecule at a reactor's pressure can be far slower, and a surface far faster. The rates aren't checked against measurements, and an error of 10 kJ/mol changes one 8-fold at 300 °C. The methods share their entropies, whose error can be tenfold too, and isn't in the spread.", "200 °C": {"log10_of_the_rate_per_s": {"ωB97M-V": -11.2, "PBE0-D3(BJ)": -14.1, "r²SCAN-D4": -14.1, "ωB97M(2)": -13.9, "CCSD(T)": -12.5}, "spread_across_methods_in_powers_of_ten": 2.9, "in_ωB97M-V": {"set_by": "the products' parting", "ΔH_kJ_per_mol": 270, "log10_of_the_prefactor_of_exp(−ΔH/RT)_per_s": 18.6}}, "300 °C": {"log10_of_the_rate_per_s": {"ωB97M-V": -6.0, "PBE0-D3(BJ)": -8.4, "r²SCAN-D4": -8.4, "ωB97M(2)": -8.2, "CCSD(T)": -7.1}, "spread_across_methods_in_powers_of_ten": 2.4, "in_ωB97M-V": {"set_by": "the products' parting", "ΔH_kJ_per_mol": 270, "log10_of_the_prefactor_of_exp(−ΔH/RT)_per_s": 18.6}}, "400 °C": {"log10_of_the_rate_per_s": {"ωB97M-V": -2.4, "PBE0-D3(BJ)": -4.4, "r²SCAN-D4": -4.4, "ωB97M(2)": -4.2, "CCSD(T)": -3.3}, "spread_across_methods_in_powers_of_ten": 2.0, "in_ωB97M-V": {"set_by": "the products' parting", "ΔH_kJ_per_mol": 269, "log10_of_the_prefactor_of_exp(−ΔH/RT)_per_s": 18.5}}}, "species": [{"species": "Ir(MeCp)(CO)2", "name": "dicarbonyl(methylcyclopentadienyl)iridium", "formula": "C8H7IrO2", "spin": "singlet", "spins_tried": ["singlet", "triplet"], "starts_relaxed": {"by the learned potential": 30, "by DFT, until clearly higher": 5}, "in_PBE0-D3(BJ)": {"bonds_to_the_centre": [{"ligand": "MeCp", "count": 1, "binds": "by 5 of its 5 possible donor atoms", "distances_Å": {"Ir–C": [2.24, 2.258, 2.277, 2.277, 2.279]}, "sum_of_those_bonds'_orders": 1.05, "ligand's_intrinsic_charge_e": -0.35}, {"ligand": "CO", "count": 2, "distances_Å": {"Ir–C": 1.841}, "bond_order": 1.13, "relaxed_force_constant_N_per_m": 443, "ligand's_intrinsic_charge_e": -0.14}], "angles_degrees": {"C–Ir–C": [88], "C–Ir–MeCp": [136, 137]}, "centre's_charge_e": {"intrinsic": 0.62, "Bader": 0.54}, "dipole_moment_D": 4.17, "highest_filled_level_eV": -5.98, "orbital_gap_eV": 5.23, "zero_point_energy_kJ_per_mol": 340.5, "entropy_at_298_K_J_per_mol_K": 443, "strongest_harmonic_infrared_bands_[cm⁻¹,km/mol]": [[578, 31], [623, 30], [834, 49], [2069, 963], [2133, 946]], "atoms_Å": "Ir 0.000 0.000 0.000; C 0.883 -1.896 0.906; C 1.721 -0.777 1.238; C 3.168 -0.644 0.904; C 0.962 0.103 2.062; C -0.350 -0.432 2.169; C -0.388 -1.687 1.479; H 1.181 -2.743 0.309; H 3.776 -1.136 1.667; H 3.397 -1.107 -0.055; H 3.466 0.403 0.858; H 1.316 1.021 2.500; H -1.169 0.009 2.715; H -1.241 -2.341 1.397; C 0.779 0.472 -1.600; O 1.281 0.762 -2.590; C -1.544 0.817 -0.586; O -2.508 1.327 -0.940"}}, {"species": "Ir(MeCp)(CO)", "name": "carbonyl(methylcyclopentadienyl)iridium", "formula": "C7H7IrO", "spin": "triplet", "⟨S²⟩_in_ωB97M-V": 2.006, "spins_tried": ["singlet", "triplet"], "electronic_energies_of_other_low_spins_over_this_one_kJ_per_mol": {"broken-symmetry singlet (a mixture of spins, with ⟨S²⟩ = 0.56 in ωB97M-V)": {"ωB97M-V": 6.0, "PBE0-D3(BJ)": 5.3, "r²SCAN-D4": 7.3, "ωB97M(2)": 2.3}}, "starts_relaxed": {"by the learned potential": 82, "by DFT, until clearly higher": 6}, "in_PBE0-D3(BJ)": {"bonds_to_the_centre": [{"ligand": "MeCp", "count": 1, "binds": "by 5 of its 5 possible donor atoms", "distances_Å": {"Ir–C": [2.226, 2.235, 2.25, 2.25, 2.254]}, "sum_of_those_bonds'_orders": 1.54, "ligand's_intrinsic_charge_e": -0.29}, {"ligand": "CO", "count": 1, "distances_Å": {"Ir–C": 1.845}, "bond_order": 1.24, "relaxed_force_constant_N_per_m": 414, "ligand's_intrinsic_charge_e": -0.18}], "angles_degrees": {"C–Ir–MeCp": [141]}, "centre's_charge_e": {"intrinsic": 0.46, "Bader": 0.35}, "centre's_intrinsic_spin_population": 1.26, "dipole_moment_D": 3.67, "highest_filled_level_eV": -5.47, "orbital_gap_eV": 2.77, "zero_point_energy_kJ_per_mol": 314.6, "entropy_at_298_K_J_per_mol_K": 412, "strongest_harmonic_infrared_bands_[cm⁻¹,km/mol]": [[826, 47], [1043, 25], [1484, 18], [2076, 1255], [3046, 22]], "atoms_Å": "Ir 0.000 0.000 0.000; C -0.109 -2.207 -0.419; C -1.398 -1.768 0.003; C -2.662 -1.873 -0.773; C -1.256 -1.265 1.332; C 0.107 -1.412 1.729; C 0.816 -1.995 0.644; H 0.120 -2.629 -1.385; H -3.145 -2.835 -0.579; H -3.362 -1.086 -0.495; H -2.472 -1.801 -1.843; H -2.055 -0.871 1.941; H 0.529 -1.128 2.680; H 1.870 -2.218 0.624; C 1.180 0.904 -1.092; O 1.945 1.412 -1.783"}}, {"species": "CO", "name": "carbon monoxide", "formula": "CO", "smiles": "[C-]#[O+]", "spin": "singlet"}], "notes_on_the_results": {"doubts": ["In ωB97M-V the broken-symmetry singlet (a mixture of spins, with ⟨S²⟩ = 0.56 in ωB97M-V) of Ir(MeCp)(CO) is only 6 kJ/mol higher, which is too little to be sure of its spin."]}, "run_times": ["search over shapes, conformers and spins, with the learned potential OrbMol-v2, 3 runs (2 to 18 atoms): 11 to 157 s each on 4 vCPUs (AMD EPYC, Intel Xeon).", "PBE0-D3(BJ) relaxations and vibrations, in the DFT code, 2 runs (16 to 18 atoms): 1,108 to 1,623 s each on 8 vCPUs (AMD EPYC).", "single points in four functionals, with PBE0's charges and bond orders, in the DFT code, 3 runs (16 to 18 atoms): 174 to 362 s each on 8 vCPUs (AMD EPYC).", "PBE0-D3(BJ) relaxations and vibrations, in the DFT code (2 atoms): 6 s on 4 vCPUs (AMD EPYC).", "single points in four functionals, with PBE0's charges and bond orders, in the DFT code (2 atoms): 9 s on 4 vCPUs (AMD EPYC).", "PBE0 single points without and with spin–orbit coupling, in the DFT code, 2 runs (16 to 18 atoms): 15 to 84 s each on 8 vCPUs (AMD EPYC).", "CCSD(T) in a triple-zeta basis, and MP2 in a quadruple-zeta one, in the DFT code, 2 runs (16 to 18 atoms): 27 to 71 s each on one H200.", "PBE0 single points without and with spin–orbit coupling, in the DFT code (2 atoms): 3 s on 4 vCPUs (AMD EPYC).", "CCSD(T) in a triple-zeta basis, and MP2 in a quadruple-zeta one, in the DFT code (2 atoms): 3 s on 4 vCPUs (AMD EPYC).", "PBE0-D3(BJ) single points of the two unrelaxed fragments, in the DFT code (16 atoms): 18 s on 8 vCPUs (AMD EPYC)."]}